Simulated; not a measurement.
{"material": "amorphous SiO₂/largely crystalline HfO₂ with an oxide layer of 75% Sc and 25% La", "family": "dipole layers between amorphous silica and largely crystalline hafnia", "design": {"dopant": "La", "codopant": "Sc", "share": 75}, "added_cations_1e14_per_cm2": {"La": 1.81, "Sc": 5.44}, "method": "Learned potentials made this structure. NEP89 quenched the two films, and PET-MAD relaxed them, and then, with every mass set to 25 u, melted the middle of the stack at 5000 K, held it at 3200 K for 4.5 ps, cooled it to 1400 K in 9 ps and then to 100 K, and relaxed it. r²SCAN at 500 eV (PAW, Γ point, dipole correction) then relaxed it for up to 12 steps, towards 0.12 eV/Å. Atoms tagged 0 stayed where the potentials put them, and those tagged 2 moved as one body. The undoped stacks' and crystalline oxides' values were calculated beforehand in the DFT code, with the same PAW files. A threshold shift is the vacuum step of a blank, which is the same stack with a layer of HfO₂, less this stack's.", "check_against_measurements": "This method missed its check: for six elements, differences between mean shifts were 0.32 V off, where 0.25 was allowed and predicting no change gives 0.44. That supports a large change's direction, and not its size. The other quantities are unchecked. Measured with Sc alone, in other stacks: −0.05 V for a whole film of its oxide, with fixed charge taken out (Adachi et al., ECS Transactions 11(4), 157, 2007).", "limits": "There is no silicon channel, gate metal or fixed charge, and the layer was put at the interface by hand. The potentials have no explicit long-range electrostatics. PET-MAD's energies favour large dipoles more than r²SCAN's do, so it probably exaggerates differences between layers. The slab's free faces can set its gap. The melt's height is fixed by an assumed volume for each oxide, which the added thickness mostly repeats.", "note": "This is one small glass. Its step scatters from glass to glass by 0.6 to 1.2 V, depending on the layer, so only the mean of many is a prediction. A state's shares are as the DFT code divides it among the atoms, and another division would give other shares.", "zero_of_the_shifts": "The blank only adds HfO₂ to HfO₂, which should shift nothing, yet its vacuum step lies 0.26 ± 0.05 V from that of the stack with no layer, for an unknown cause. So the zero of these shifts is unsure by about that much, and those from the blank were mostly more negative than the measured ones.", "threshold_shift_of_all_cells_V": {"mean": -0.344, "standard_error": 0.061, "cells": 128, "mean_from_the_stack_with_no_layer": -0.079}, "r2SCAN": {"vacuum_step_hafnia_less_silica_eV": -0.255, "slab_gap_eV": 3.801, "highest_filled_state_shares": {"O": 0.95, "Si": 0.0, "Hf": 0.05, "Sc": 0.0, "La": 0.0}, "lowest_empty_state_shares": {"O": 0.24, "Si": 0.01, "Hf": 0.05, "Sc": 0.53, "La": 0.17}, "threshold_shift_V": -0.696, "largest_force_left_eV_per_angstrom": 0.106, "dopants": {"La": {"effective_coordination_number": 4.75, "oxygen_bond_angstrom": 2.442, "share_of_its_oxygens_on_Si": 0.5, "share_of_its_oxygens_on_Hf": 0.3}, "Sc": {"effective_coordination_number": 4.82, "oxygen_bond_angstrom": 2.076, "share_of_its_oxygens_on_Si": 0.54, "share_of_its_oxygens_on_Hf": 0.42}}, "Si_O_Si_bridges": 39, "oxygens_on_one_Si": 18, "O_O_bonds": 0}, "structure_from_the_learned_potentials": {"cell_angstrom": [10.5, 10.5, 29.0], "elements": "O O O O Si O O Si O O O Si O O Si O O Si O O O O O O O O O O Si O Si O Si O O Si O Si O O O O Si O Si O O Si O O Si Si Si O O Si O O O O O Si Si O Si Si O Si Si Si O O O O O O O O O O Hf Hf Hf Hf Hf O Hf O O Hf Hf O O O O O O O O Hf O O O Hf Hf O Hf O O Hf Hf O Hf O O Hf O O O O O O Hf O O Hf Hf Hf O O Hf Hf Hf O Hf O O O O O O O O O O Sc O Sc O O O O Sc La Sc O O Sc La Sc O O O O", "tags": "01000010101100001000110010110110011101110110101010101000111111100011011021212121222121112212122222112212122111122221211112211211211122221111122111111111111111111111", "positions_angstrom": [[1.927, 1.31, 7.752], [3.447, 3.778, 17.465], [3.949, 4.829, 5.981], [0.362, 1.265, 5.632], [1.901, 1.433, 6.12], [4.692, 8.739, 5.497], [7.481, 7.161, 9.869], [2.369, 4.428, 6.111], [1.372, 9.396, 12.322], [0.579, 6.617, 7.555], [9.494, 5.925, 11.995], [2.023, 3.784, 18.159], [9.398, 4.539, 7.332], [5.057, 4.369, 8.182], [8.849, 8.543, 6.177], [2.846, 0.21, 5.605], [0.632, 7.626, 14.104], [0.757, 1.27, 8.869], [10.086, 7.746, 5.456], [2.122, 8.178, 5.976], [1.583, 3.893, 12.213], [9.57, 3.043, 11.631], [7.41, 8.107, 5.544], [7.438, 3.297, 8.558], [5.175, 2.518, 9.976], [5.612, 6.641, 6.791], [5.005, 8.003, 9.765], [2.714, 5.208, 14.416], [5.364, 5.053, 6.751], [1.016, 1.337, 12.146], [5.672, 0.007, 15.13], [6.166, 9.104, 7.615], [8.04, 3.655, 7.08], [0.768, 3.318, 14.6], [0.93, 2.573, 9.84], [8.631, 8.208, 9.318], [9.86, 1.13, 8.064], [0.389, 10.428, 11.53], [7.599, 4.523, 13.41], [0.711, 0.007, 9.935], [2.357, 2.89, 5.558], [8.168, 9.706, 9.713], [6.204, 7.592, 10.796], [6.804, 4.389, 6.27], [2.092, 3.824, 13.818], [1.598, 4.3, 7.567], [1.406, 6.853, 11.598], [5.981, 8.136, 6.308], [6.891, 0.991, 11.311], [1.528, 5.65, 5.356], [5.318, 1.107, 10.739], [9.491, 1.085, 6.477], [6.031, 3.718, 9.328], [8.904, 10.156, 6.025], [3.611, 9.394, 7.803], [0.962, 7.053, 6.038], [1.976, 3.186, 19.656], [9.972, 7.802, 10.136], [0.098, 5.274, 9.694], [9.296, 10.278, 11.92], [6.479, 4.587, 10.596], [7.802, 10.157, 11.231], [1.681, 7.84, 12.867], [8.875, 8.168, 7.751], [4.966, 9.235, 8.694], [0.256, 5.11, 8.07], [3.187, 7.818, 13.432], [0.629, 2.813, 11.439], [3.306, 9.262, 6.204], [0.021, 6.45, 10.858], [5.193, 0.05, 9.538], [8.444, 2.309, 6.257], [2.55, 6.582, 23.581], [3.995, 0.851, 17.504], [2.545, 1.332, 23.584], [2.279, 0.181, 19.852], [6.047, 9.022, 23.64], [5.926, 9.65, 16.511], [4.294, 1.372, 21.63], [7.206, 7.777, 17.665], [9.548, 5.21, 22.11], [4.298, 2.625, 23.214], [0.799, 7.874, 23.212], [9.512, 4.108, 17.994], [7.796, 7.874, 23.212], [0.737, 0.223, 17.662], [0.751, 6.572, 19.559], [9.396, 2.565, 19.201], [7.797, 1.374, 21.629], [0.798, 2.624, 23.213], [0.851, 1.529, 19.519], [2.548, 9.022, 23.644], [9.39, 7.759, 19.624], [0.799, 4.096, 21.824], [0.794, 1.373, 21.628], [2.548, 3.773, 23.642], [9.546, 6.578, 23.582], [7.795, 6.624, 21.627], [6.178, 7.86, 19.908], [2.74, 9.882, 17.993], [6.046, 6.581, 23.582], [9.548, 3.77, 23.635], [2.442, 8.591, 16.311], [2.55, 10.46, 22.115], [0.117, 1.738, 15.825], [6.047, 1.332, 23.584], [6.047, 5.211, 22.111], [7.956, 5.332, 17.756], [9.542, 5.3, 19.898], [7.723, 6.551, 19.454], [6.0, 9.303, 18.554], [7.797, 9.347, 21.824], [6.048, 10.461, 22.114], [9.548, 9.018, 23.635], [6.048, 3.772, 23.639], [7.781, 1.286, 19.433], [4.295, 6.622, 21.625], [6.755, 8.93, 11.688], [1.262, 8.304, 18.785], [8.036, 10.213, 18.047], [6.005, 5.383, 19.896], [4.297, 4.095, 21.824], [4.297, 7.873, 23.212], [4.347, 10.062, 14.302], [9.665, 0.191, 19.994], [7.798, 2.625, 23.212], [7.974, 8.941, 15.987], [5.096, 2.582, 17.03], [4.298, 9.345, 21.825], [2.625, 5.869, 19.906], [9.933, 9.275, 18.495], [4.466, 6.657, 19.457], [9.549, 10.46, 22.112], [0.801, 9.347, 21.825], [2.548, 5.21, 22.112], [7.797, 4.097, 21.823], [6.191, 0.157, 19.977], [4.086, 8.666, 18.813], [6.603, 2.391, 18.281], [4.514, 6.453, 17.396], [5.187, 6.824, 14.831], [9.548, 1.328, 23.585], [0.796, 6.621, 21.627], [0.94, 5.102, 17.983], [4.218, 0.874, 11.856], [3.326, 6.869, 15.62], [5.631, 6.77, 12.048], [0.7, 9.23, 15.433], [6.838, 9.653, 14.308], [0.958, 2.677, 17.497], [9.442, 0.076, 15.487], [5.738, 1.584, 15.366], [6.35, 6.118, 16.496], [9.376, 5.436, 14.488], [2.977, 0.828, 13.413], [7.898, 7.059, 15.205], [9.272, 3.374, 16.167], [5.254, 8.264, 13.438], [5.292, 4.566, 13.666], [8.203, 4.424, 11.552], [3.346, 2.776, 13.822], [1.526, 0.582, 14.913], [5.724, 4.27, 15.884], [9.829, 8.344, 16.69]]}, "structure_after_r2SCAN": {"cell_angstrom": [10.5, 10.5, 29.0], "elements": "O O O O Si O O Si O O O Si O O Si O O Si O O O O O O O O O O Si O Si O Si O O Si O Si O O O O Si O Si O O Si O O Si Si Si O O Si O O O O O Si Si O Si Si O Si Si Si O O O O O O O O O O Hf Hf Hf Hf Hf O Hf O O Hf Hf O O O O O O O O Hf O O O Hf Hf O Hf O O Hf Hf O Hf O O Hf O O O O O O Hf O O Hf Hf Hf O O Hf Hf Hf O Hf O O O O O O O O O O Sc O Sc O O O O Sc La Sc O O Sc La Sc O O O O", "tags": "01000010101100001000110010110110011101110110101010101000111111100011011021212121222121112212122222112212122111122221211112211211211122221111122111111111111111111111", "positions_angstrom": [[1.927, 1.31, 7.752], [3.368, 3.933, 17.211], [3.949, 4.829, 5.981], [0.362, 1.265, 5.632], [1.901, 1.433, 6.12], [4.692, 8.739, 5.497], [7.495, 7.17, 9.845], [2.369, 4.428, 6.111], [1.311, 9.465, 12.324], [0.579, 6.617, 7.555], [9.525, 5.989, 11.962], [1.952, 3.956, 17.922], [9.398, 4.539, 7.332], [5.057, 4.369, 8.182], [8.849, 8.543, 6.177], [2.846, 0.21, 5.605], [0.659, 7.633, 14.018], [0.757, 1.27, 8.869], [10.086, 7.746, 5.456], [2.122, 8.178, 5.976], [1.552, 3.994, 12.055], [9.532, 3.086, 11.539], [7.41, 8.107, 5.544], [7.438, 3.297, 8.558], [5.164, 2.534, 9.957], [5.612, 6.641, 6.791], [4.998, 7.995, 9.742], [2.676, 5.344, 14.233], [5.364, 5.053, 6.751], [0.981, 1.417, 12.09], [5.608, 0.194, 14.942], [6.166, 9.104, 7.615], [8.04, 3.655, 7.08], [0.744, 3.447, 14.438], [0.906, 2.607, 9.777], [8.63, 8.245, 9.312], [9.86, 1.13, 8.064], [0.358, 10.496, 11.513], [7.581, 4.643, 13.308], [0.718, 0.02, 9.929], [2.357, 2.89, 5.558], [8.158, 9.743, 9.686], [6.209, 7.595, 10.76], [6.804, 4.389, 6.27], [2.059, 3.958, 13.657], [1.598, 4.3, 7.567], [1.448, 6.925, 11.492], [5.981, 8.136, 6.308], [6.861, 1.019, 11.291], [1.528, 5.65, 5.356], [5.3, 1.119, 10.701], [9.491, 1.085, 6.477], [6.029, 3.725, 9.321], [8.904, 10.156, 6.025], [3.611, 9.394, 7.803], [0.962, 7.053, 6.038], [1.903, 3.38, 19.426], [9.977, 7.849, 10.11], [0.082, 5.299, 9.682], [9.27, 10.33, 11.89], [6.451, 4.633, 10.568], [7.78, 10.197, 11.203], [1.685, 7.897, 12.777], [8.875, 8.168, 7.751], [4.966, 9.235, 8.694], [0.256, 5.11, 8.07], [3.197, 7.93, 13.286], [0.591, 2.879, 11.361], [3.306, 9.262, 6.204], [0.041, 6.5, 10.82], [5.222, 0.061, 9.501], [8.444, 2.309, 6.257], [2.483, 6.753, 23.345], [3.941, 1.01, 17.279], [2.479, 1.504, 23.348], [2.217, 0.361, 19.62], [5.981, 9.194, 23.404], [5.9, 9.848, 16.312], [4.228, 1.544, 21.394], [7.132, 7.95, 17.465], [9.482, 5.382, 21.874], [4.231, 2.797, 22.978], [0.732, 8.046, 22.976], [9.449, 4.268, 17.803], [7.73, 8.046, 22.976], [0.668, 0.384, 17.442], [0.689, 6.735, 19.331], [9.33, 2.724, 18.995], [7.73, 1.546, 21.393], [0.731, 2.796, 22.977], [0.788, 1.704, 19.3], [2.482, 9.194, 23.408], [9.332, 7.919, 19.411], [0.733, 4.268, 21.588], [0.727, 1.545, 21.392], [2.481, 3.945, 23.406], [9.48, 6.75, 23.346], [7.728, 6.796, 21.391], [6.112, 8.036, 19.704], [2.676, 10.052, 17.777], [5.979, 6.753, 23.346], [9.481, 3.942, 23.399], [2.372, 8.734, 16.124], [2.483, 10.632, 21.879], [0.039, 1.884, 15.636], [5.981, 1.504, 23.348], [5.981, 5.382, 21.875], [7.943, 5.532, 17.496], [9.483, 5.458, 19.658], [7.659, 6.734, 19.223], [5.926, 9.471, 18.352], [7.731, 9.519, 21.588], [5.981, 10.633, 21.878], [9.482, 9.19, 23.399], [5.982, 3.944, 23.403], [7.72, 1.44, 19.203], [4.229, 6.794, 21.389], [6.752, 8.946, 11.628], [1.197, 8.471, 18.576], [7.985, 10.38, 17.822], [5.947, 5.558, 19.638], [4.231, 4.267, 21.588], [4.231, 8.044, 22.976], [4.27, 10.161, 14.208], [9.605, 0.355, 19.766], [7.731, 2.797, 22.976], [7.92, 9.161, 15.786], [5.034, 2.748, 16.823], [4.231, 9.517, 21.589], [2.556, 6.037, 19.672], [9.877, 9.433, 18.294], [4.396, 6.838, 19.252], [9.483, 10.632, 21.876], [0.735, 9.518, 21.589], [2.481, 5.382, 21.876], [7.73, 4.269, 21.587], [6.129, 0.336, 19.747], [4.018, 8.828, 18.581], [6.55, 2.552, 18.049], [4.425, 6.61, 17.196], [5.123, 6.963, 14.701], [9.481, 1.5, 23.349], [0.73, 6.793, 21.391], [0.876, 5.276, 17.717], [4.168, 0.868, 11.77], [3.252, 6.998, 15.466], [5.624, 6.799, 12.012], [0.648, 9.362, 15.244], [6.781, 9.88, 14.101], [0.895, 2.828, 17.293], [9.376, 0.225, 15.264], [5.643, 1.778, 15.126], [6.274, 6.301, 16.318], [9.301, 5.641, 14.45], [2.932, 0.948, 13.341], [7.793, 7.293, 14.987], [9.217, 3.519, 15.98], [5.23, 8.39, 13.342], [5.258, 4.675, 13.505], [8.212, 4.508, 11.488], [3.31, 2.908, 13.661], [1.477, 0.715, 14.778], [5.685, 4.438, 15.723], [9.764, 8.503, 16.48]]}, "run_times": ["melt and quench of 2 cells with the learned potential PET-MAD, 64 runs (164 atoms): 1,986 to 5,424 s each on 4 vCPUs (AMD EPYC, Intel Xeon).", "r²SCAN relaxation, 128 runs (164 atoms): 110 to 802 s each on 16 vCPUs (AMD EPYC, Intel Xeon).", "HSE06 single point, 4 runs (164 atoms): 373 to 626 s each on 16 vCPUs (AMD EPYC, Intel Xeon)."]}